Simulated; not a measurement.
{"formula": "NaPuMo2O8", "space_group": "I-4", "property": "relaxed structure and formation energy", "method": {"name": "r²SCAN+U (U = 1 eV on Pu and 2.7 eV on Mo)", "program": "dft", "known_error": "On 18 oxides and halides of Np and Pu in our tests, each left out of the fit of its elements' energies, it missed measured formation enthalpies by 0.04 eV per atom on average, but, partly against estimated enthalpies, it put some halides 0.05 to 0.27 too low."}, "notes": ["A learned potential took the relaxation's first steps, and DFT finished it. No distortion of lower symmetry was looked for, except any that an order of spins or orbitals brings, so the crystal may be unstable against one.", "The values with spin–orbit coupling rest on a further run, with no atom moved and the spins started along c. All the others leave it out.", "The hull is built from a list of measured and predicted phases of these elements, in the same method. Most of those were relaxed by a learned potential and then loosely by DFT, which in a few left the potential's cell as it was.", "The energies of the metals with a U, and of O₂, F₂ and Cl₂, each have a shift that is fitted to measured formation enthalpies.", "The density takes Pu's mass number as 244.", "A label such as Mo1 counts that element's sites, in the structure's order.", "The formation energy is relative to bcc Na, Pu's fitted energy, Mo's fitted energy and O₂'s fitted energy.", "Our list of phases has no other structure of this formula, so none was compared.", "The moments on plutonium are the spins alone, without the orbital moment, which opposes the spin and is usually as large or larger. The real moments on plutonium, and their order, may be quite different, or they may vanish. With five 5f electrons plutonium's real moment is about 1 μB at most, and with six it is zero, so a larger spin here doesn't mean a larger real moment.", "Plutonium has no stable isotope, so this crystal is radioactive.", "The formation energy isn't corrected for spin–orbit coupling.", "In our tests on NpO₂ and PuO₂, the gap in r²SCAN+U was 0.9 to 1.4 eV too narrow (against the measured gaps in McCleskey et al., J. Appl. Phys. 113, 013515, 2013).", "With spin–orbit coupling a gap in r²SCAN+U is usually too narrow, so it needn't be nearer the real one than the gap without.", "r²SCAN+U can choose the wrong magnetic order, or give one to a crystal that really has none."], "caution": "Some of these results are doubtful; see the notes after them.", "values": {"formation_energy_eV_per_atom": -2.453, "energy_above_hull_meV_per_atom": 0, "band_gap_eV": 1.36, "gap_is_direct": false, "least_direct_gap_eV": 1.45, "density_g_per_cm3": 6.11, "volume_Å3_per_atom": 13.29, "magnetic_order": "ferromagnetic", "kind_of_order_is_decided_in_this_method": false, "net_moment_μB_per_formula_unit": 5.0, "band_gap_with_spin_orbit_eV": 1.04, "dimensions_of_bonding": 3, "is_polar": false, "nearest_neighbours_Å": {"Mo–O": 1.78, "Pu–O": 2.44, "Na–O": 2.49}, "neighbours": {"Na": "8 O (4 at 2.49 and 4 at 2.54 Å) [NaO₈ triangular dodecahedron]", "Pu": "8 O (4 at 2.44 and 4 at 2.47 Å) [PuO₈ triangular dodecahedron]", "Mo1": "4 O at 1.78 Å [MoO₄ tetrahedron]", "Mo2": "4 O at 1.78 Å [MoO₄ tetrahedron, angles 106 to 116°]", "O1": "1 Mo at 1.78 Å, 1 Pu at 2.44 Å and 1 Na at 2.54 Å", "O2": "1 Mo at 1.78 Å, 1 Pu at 2.47 Å and 1 Na at 2.49 Å"}, "shortest_distances_of_other_pairs_Å": {"Na–Mo": 3.74, "Pu–Mo": 3.74, "Na–Pu": 3.89, "Mo–Mo": 3.89}, "lowest_mixture_of_other_formulas": [{"formula": "Na4PuMo4O16", "space_group": "I4_1/a", "share_of_atoms": 0.446, "formation_energy_eV_per_atom": -2.281, "structure_is_from": "the Materials Project"}, {"formula": "NaMo6O17", "space_group": "P2_1/m", "share_of_atoms": 0.286, "formation_energy_eV_per_atom": -1.982, "structure_is_from": "the Materials Project"}, {"formula": "PuO2", "space_group": "Fm-3m", "share_of_atoms": 0.196, "formation_energy_eV_per_atom": -3.613, "structure_is_from": "the Materials Project"}, {"formula": "MoO2", "space_group": "P4_2/mnm", "share_of_atoms": 0.071, "formation_energy_eV_per_atom": -2.052, "structure_is_from": "the Materials Project"}], "energy_above_that_mixture_meV_per_atom": -12}, "structure": {"cell": {"a": 5.285, "c": 11.423}, "sites": [["Na", "2a", 0, 0, 0], ["Pu", "2c", 0, 0.5, 0.25], ["Mo", "2b", 0, 0, 0.5], ["Mo", "2d", 0, 0.5, 0.75], ["O", "8g", 0.1453, 0.2372, 0.4124], ["O", "8g", 0.1543, 0.7398, 0.8328]], "relaxed_in": "r²SCAN+U (U = 1 eV on Pu and 2.7 eV on Mo)", "before_relaxation": {"source": "a calculated one from the Open Quantum Materials Database", "space_group": "I-4", "cell": {"a": 5.257, "c": 11.383}, "sites": [["Na", "2a", 0, 0, 0], ["Pu", "2c", 0, 0.5, 0.25], ["Mo", "2b", 0, 0, 0.5], ["Mo", "2d", 0, 0.5, 0.75], ["O", "8g", 0.1501, 0.2408, 0.412], ["O", "8g", 0.1556, 0.7436, 0.8344]]}}, "notes_on_the_results": {"notes": ["The lowest orders that were compared lie within 1 meV per magnetic atom of each other, so in this method the crystal would order only below about 10 K, if at all, unless other pairs of spins couple more strongly.", "Through its 8 O, Na shares edges with 4 Pu, and corners with 8 Mo. Through its 8 O, Pu shares edges with 4 Na, and corners with 8 Mo. Through its 4 O, each Mo shares corners with 4 Na and 4 Pu.", "The magnetic order is undecided, since the lowest states are too close to rank with confidence.", "The gap depends on the order: in r²SCAN+U and on the same k-points, another state, with opposed spins and no net moment, has a gap that is 0.14 eV wider.", "An order of the f orbitals strains the crystal by up to 0.2% and shifts atoms by up to 0.02 Å, which is averaged out in the structure that is given. Before that averaging, Pu has 8 O at 2.42 to 2.48 Å.", "Occupations of the f and d shells' natural orbitals, out of 1 for each spin, with U = 2.7 eV on Mo and 1 eV on Pu: Pu, majority 0.99 × 2, 0.98 × 3, 0.06, 0.04 and minority 0.05, 0.03, 0.02 × 4, 0.01; Mo1, majority 0.41, 0.40 × 3, 0.39 and minority 0.40, 0.39 × 2, 0.38 × 2; Mo2, majority 0.41, 0.40 × 2, 0.39 × 2 and minority 0.40, 0.39 × 3, 0.37. These 5f orbitals are found without spin–orbit coupling, which would mix them, so the real states are combinations of them.", "The electrons with a U may settle in several states, and this is the lowest that a search found in this cell. The orbitals with a U have less symmetry than the starting structure, and the atoms were free to follow.", "The band gap is indirect, from a point near k = (0.19, 0.37, 0.01) to the zone-boundary point k = (0, 0, 1). Both edges of the gap belong to the majority spin. The least direct gap within one spin lies at Γ. Here k is in the reciprocal axes of the conventional cell."]}, "run_times": {"relaxation_and_ground_state": ["The learned potential PET-OMat, first guess at the structure, which DFT may not use (12 atoms): 8 s on 4 vCPUs (AMD EPYC).", "r²SCAN+U single point, 13 runs (spin-polarised): from 28 s (12 atoms, 60 k-points, light settings) to 99 s (12 atoms, 60 k-points) on 4 vCPUs, summing to 11 min.", "r²SCAN+U single point, 5 runs (24 atoms, spin-polarised): from 22 s (36 k-points, light settings) to 4.3 min (128 k-points) on 16 vCPUs (Intel Xeon), summing to 6.3 min.", "r²SCAN+U search for the lowest filling of the orbitals, 3 runs (12 atoms, 16 k-points, spin-polarised, light settings): 23 s to 3.5 min each on 4 vCPUs (AMD EPYC), summing to 6.3 min.", "r²SCAN+U relaxation, 5 runs (12 atoms, spin-polarised): from 50 s (60 k-points, 7 steps) to 73 s (256 k-points, 2 steps) on 16 vCPUs, summing to 4.8 min.", "r²SCAN+U single point with band energies, 2 runs (12 atoms, 256 k-points, spin-polarised): 77 s (bands at 49 k-points) and 96 s (bands at 124 k-points) on 16 vCPUs (Intel Xeon).", "r²SCAN+U single point with band energies (12 atoms, 36 k-points, bands at 18 k-points, spin-polarised): 92 s on 4 vCPUs (Intel Xeon).", "r²SCAN+U+SOC single point with band energies, 2 runs (12 atoms, 36 k-points): 57 s (bands at 18 k-points) and 3.0 min (with a search for the band edges over many further k-points) on 16 vCPUs (AMD EPYC).", "Together these used 6.0 vCPU-hours."]}}